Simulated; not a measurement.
{"formula": "RbTlGe2F6", "space_group": "C2/c", "property": "orbital make-up of the electronic states", "method": {"name": "r²SCAN, with Löwdin's projections of the states", "program": "our DFT code", "known_error": "In our tests on 61 crystals, our DFT code and VASP agreed within 0.05 eV on a centre and 1 point on a share nine times in ten, but another choice of orbitals often changes a share by 10 to 60% of itself, and typically moves a centre by 0.1 eV, or by 0.3 for an early metal's d and 0.7 for a metal's p."}, "notes": ["Our DFT code projects the states on free atoms' orbitals, made orthogonal by Löwdin's method, and our own script averages over energy, so counts and shares are approximate.", "A shell's centre is the mean energy of the middle 80% of its filled states, over all its element's atoms, and its marks are the means around their 10% and 90% points. Its count includes its share of the bonds, so a formally empty shell has one too.", "What a shell has below the lowest energy that is counted, as in the 2s bands of N, O and F, is left out, so its count can be short.", "Energies are from the valence-band top, and states are counted down to −12 eV, or −17 for Rb 4p, Tl 6s and Ge 4s. A shell may have gaps between its marks, so its centre is a mean and needn't be a level. Weight in a distant band can pull a mark far out, and the centre too.", "The shares of the highest filled and the lowest empty state are means over any states that are degenerate with them. Those within 0.3 eV can differ, since a flatter band nearby can outweigh that state.", "The rest of the states lies in shells that aren't named, such as most elements' outer s, or in no orbital, as between the atoms. Most metals' empty p shells aren't projected on, so their neighbours' counts and shares take in part of that weight.", "These states are calculated without spin–orbit coupling, which would split Rb 4p and Tl 6p.", "The remaining notes are on the crystal's structure and ground state.", "Without spin–orbit coupling, the gap in r²SCAN of a halide of Tl or Pb is typically about 10% too narrow.", "With spin–orbit coupling a gap in r²SCAN is usually too narrow, so it needn't be nearer the real one than the gap without."], "caution": "The crystal's structure or ground state is in some doubt; see the notes after the results.", "values": {"filled_shells": {"Rb 4p": {"electrons_per_atom": 6.0, "centre_eV": -9.15, "lower_mark_eV": -9.2, "upper_mark_eV": -8.9}, "Tl 6s": {"electrons_per_atom": 1.9, "centre_eV": -2.89, "lower_mark_eV": -5.6, "upper_mark_eV": -0.7}, "Tl 6p": {"electrons_per_atom": 0.5, "centre_eV": -2.92, "lower_mark_eV": -6.0, "upper_mark_eV": -0.5}, "Ge 4s": {"electrons_per_atom": 1.5, "centre_eV": -3.97, "lower_mark_eV": -7.8, "upper_mark_eV": -0.3}, "Ge 4p": {"electrons_per_atom": 1.1, "centre_eV": -3.11, "lower_mark_eV": -5.2, "upper_mark_eV": -0.3}, "F 2p": {"electrons_per_atom": 5.6, "centre_eV": -3.87, "lower_mark_eV": -6.0, "upper_mark_eV": -2.6}}, "shares_within_0.3_eV_of_the_valence_band_top_percent": {"Ge 4s": 32, "F 2p": 29, "Ge 4p": 18, "Tl 6s": 17, "Tl 6p": 2, "the rest": 4}, "shares_within_0.3_eV_of_the_conduction_band_bottom_percent": {"Tl 6p": 54, "Ge 4p": 28, "F 2p": 7, "Ge 4s": 1, "the rest": 10}, "shares_of_the_highest_filled_state_percent": {"Ge 4s": 31, "F 2p": 28, "Tl 6s": 19, "Ge 4p": 18, "the rest": 4}, "shares_of_the_lowest_empty_state_percent": {"Tl 6p": 52, "Ge 4p": 31, "F 2p": 6, "Ge 4s": 1, "the rest": 11}}, "structure": {"cell": {"a": 8.879, "b": 12.604, "c": 7.316, "beta": 93.52}, "sites": [["Rb", "4e", 0, 0.1409, 0.25], ["Tl", "4e", 0, 0.6028, 0.25], ["Ge", "8f", 0.2545, 0.3842, 0.2651], ["F", "8f", 0.1006, 0.3478, 0.0966], ["F", "8f", 0.1101, 0.0987, 0.9096], ["F", "8f", 0.2022, 0.2575, 0.695]], "relaxed_in": "r²SCAN", "starting_structure": "a calculated one from the Alexandria database"}, "ground_state": {"method": "r²SCAN", "program": "our DFT code", "energy_above_hull_meV_per_atom": 99, "magnetic_order": "none"}, "notes_on_the_results": {"notes": ["The highest energy at which Rb 4p holds most of the states is −9.07 eV, and the next band begins 1.15 eV above that.", "The remaining notes are on the crystal's structure and ground state.", "Started from a learned potential's guess instead, DFT relaxes the crystal into another form, with space group C2/c and 20.84 Å³ per atom, which is 20 meV per atom lower, and which the energy above the hull doesn't count."]}, "run_times": {"this_property": ["Our DFT code, r²SCAN single point with density of states (20 atoms, 4×4×4 k-mesh, 8×8×8 k-mesh for the density of states): 79 s on 16 vCPUs (Intel Xeon)."]}}